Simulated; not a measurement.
{"fragment": "SiH2I2", "formula": "SiH2I2", "covered_by": "C6H6*, 3 in the cell, or 1.7 a nm²", "abbreviations": {"C6H6": "benzene, C6H6"}, "face": "C54-TiSi₂(111)", "about": "Part of a network of reactions for the thermal atomic layer deposition of TiSi2 on itself. The slab was cut from the crystal at rev-vdW-DF2's lattice (a = 4.805, b = 8.267, c = 8.541 Å), and is 6.9 Å thick, with its lowest 42% of atoms held and Si outermost. In rev-vdW-DF2 it had the lowest surface energy of 26 endings of 9 low-index faces that aren't polar, each in its smallest cell, at chemical potentials midway between those of the film's equilibria with its two neighbouring solids. In rev-vdW-DF2's tests of this slab with Cl, CO and an adatom, a finer k-mesh than the energies' moved an energy of adsorption by up to 0.01 eV (1.1%), a wider cell (where the site was the same) by 0.006 eV (0.5%), and more held layers by 0.04 eV (3.5%), where the percentages are of those energies' mean size. The film is taken to be this form of the crystal, though it may grow in another, or be amorphous.", "method": "Plane-wave PAW DFT in our DFT code. rev-vdW-DF2 made the structures and vibrations, from starts that learned potentials proposed, and r²SCAN+rVV10, optB88-vdW and RPBE are single points on those structures. optB88-vdW is close kin to rev-vdW-DF2, so their agreement shows little. RPBE has no dispersion, so it binds large fragments too weakly, to the slab and to each other. A star marks what is adsorbed. Energies are electronic, with no zero-point energy unless they say so. PET-MAD ran with D3 dispersion. The slab is Ti32Si64, with its lowest 40 atoms held, in a cell of 1.82 nm² by 25 Å, with a dipole correction. Its k-mesh is 2×2 shifted for structures and 2×2 shifted for energies, which are extrapolated from a Gaussian smearing of 0.2 eV. Each energy had a search for lower electronic states. rev-vdW-DF2's also tested for a magnet, and the other methods have spin only where it found one. In a bond or a structure the slab's atoms are marked (s) and the layer's (l), and z is from the slab's highest atom under the layer alone. Atoms count as bonded within 1.22 times the sum of their covalent radii plus 0.1 Å, and hollows of different stacking aren't told apart. Wavenumbers are with the slab held still, so by the reduced mass the stretch of a bond to one of its atoms is too low, by up to about half where that atom is much the lighter. The layer is held still too, so the stretch of a heavy atom's bond to one of its light atoms can be several times too low. The layer's copies are spectators, and whatever the equation names is added to them. Every structure has that same count, which stay whole on the slab but are arranged anew, and its energy is taken against the layer alone, as its own search arranged it, which needn't be the lowest way. What is added can squeeze the spectators into the rest of a small cell, which can cost more than on a wide face at this coverage. Only a metal atom that is added, bare or in a complex, may bond to spectators, and not if one of its ligands is their like. Any other bond to one counts as another species, and so as another step. Whether such a layer would form, or last at a process's temperature, isn't tested here.", "the_layer_alone_in_rev-vdW-DF2": {"copies_by_their_bonds": {"no bond to the slab": 3}}, "known_errors": ["Against 9 binding energies of H, O and small molecules on Ru, Rh and Ir, derived from measurements, the mean absolute error was 0.33 eV (29% of the mean size) in rev-vdW-DF2, 0.49 (43%) in r²SCAN+rVV10, 0.33 (29%) in optB88-vdW and 0.29 (25%) in RPBE. In rev-vdW-DF2, all of them were too strong. RPBE's error is mostly that of NH₃ and two alkanes, which it binds too weakly or not at all. In rev-vdW-DF2, 7 differences between them of over 0.2 eV (0.61 on average) were 25% off, and 100% had the right sign. So rev-vdW-DF2 missed our pass mark (0.2 eV and 25%, with differences under 50% off and 85% right in sign). Trends between faces are barely tested. No measured case had a halogen, a precursor or a large ligand, or was on Mo or a compound.", "That check is of clean faces. Among spectators only two values were checked, water's binding among O on Ru and CO's barrier to burning among O on Rh (with 0.44 of a layer, against the measured 0.5), and the mean absolute error was 0.18 eV (20% of the mean size) in rev-vdW-DF2, 0.33 (37%) in r²SCAN+rVV10, 0.18 (21%) in optB88-vdW and 0.27 (30%) in RPBE. These are too few for a pass.", "A lower arrangement may exist. A fragment that is no step's reactant has seldom had such a start.", "Of 161 random states and tops on covered faces, a search twice as long from another seed found one lower by over 0.1 eV for 29 (18%), by 1.12 eV at most, and only a higher one for 25. It found one for 1 of the 2 that had none.", "In 14 random cases with no spin in the narrower cells, VASP's r²SCAN+rVV10 gave the saddles' heights over their two ends within 0.008 eV of this program's on average (1.0% of their mean size), and 0.04 eV at worst."], "search": "The learned potential PET-MAD relaxed 56 starts, and then 32 changes to the lowest. The starts brought the free molecule down onto the layer or into a hole in it, or took its poses from the clean face, so a lower form may lie behind a barrier. Some were set aside, as it broke up (15 starts). Another learned potential relaxed the lowest again. DFT relaxed 6 of the proposed structures. The given state is from one that was taken from the path of a step.", "reaction": "SiH2I2(g) → SiH2I2*", "in_rev-vdW-DF2": {"bonded": "I to 1 Ti (×2); Si to 1 Si", "bonds_to_the_slab_Å": {"I1–Ti(s)": [3.17], "Si2–Si(s)": [2.38], "I5–Ti(s)": [3.04]}, "own_bonds_Å": {"I1–Si2": 2.7, "Si2–H3": 1.49, "Si2–H4": 1.5, "Si2–I5": 3.08}, "bader_charge_e": -0.66, "bader_charges_e": {"I1": -0.43, "Si2": 1.48, "H3": -0.63, "H4": -0.63, "I5": -0.44}, "work_function_eV": {"the_layer_alone": 4.35, "with_it": 4.58}, "wavenumbers_cm-1": "32 45 48 59 69 81 97 170 270 375 612 664 845 2087 2148", "to_the_nearest_spectators_Å": ["I5–H(l) 3.27", "I1–H(l) 3.29", "I1–H(l) 3.33"], "structure_Å": "I1 0.00 0.00 2.07; Si2 2.28 -1.43 2.26; H3 3.19 -0.25 2.39; H4 1.98 -2.02 3.60; I5 4.95 -2.93 2.01; Ti(s) -0.35 1.05 -0.90; Si(s) 2.24 -2.55 0.16; Ti(s) 4.59 -2.21 -0.92; H(l) 2.73 -5.11 2.99; H(l) 2.03 1.53 4.16; H(l) -3.02 -1.34 2.53"}, "notes": ["So that value says nothing of the layer's effect, and isn't given."], "doubts": ["Some of these results are doubtful; see the notes after them."], "notes_on_the_results": {"doubts": ["In rev-vdW-DF2 3 of 6 starts of SiH2I2* didn't stay as they were. The lowest of those became SiHI2* + H*, 0.04 eV above the given state, which may be short-lived.", "On PET-MAD 15 of 56 starts of SiH2I2* broke up, so it may split where it reaches the slab, as most of those starts put it in a ready hole in the layer. Its state is only the lowest that stayed whole."]}, "run_times": ["a search for a fragment's layers with the learned potential PET-MAD (192 atoms): 5,663 s on 16 vCPUs (AMD EPYC).", "anneals by molecular dynamics, and relaxations with a learned potential, and not DFT (132 atoms): 143 s on one shared H100.", "relaxations with a learned potential, and not DFT, 2 runs (132 to 137 atoms): 2 to 3 s each on one shared H100.", "rev-vdW-DF2 relaxation of a slab in our DFT code, 10 runs (132 to 137 atoms): 44 to 699 s each on 16 vCPUs (AMD EPYC, Intel Xeon).", "rev-vdW-DF2 single point on a slab in our DFT code, with a search for lower electronic states, 6 runs (132 to 137 atoms): 32 to 660 s each on 16 vCPUs (AMD EPYC, Intel Xeon).", "a search for a fragment's poses with the learned potential PET-MAD (101 atoms): 769 s on 16 vCPUs (AMD EPYC).", "a search for a fragment's poses among spectators with the learned potential PET-MAD (137 atoms): 1,456 s on 16 vCPUs (Intel Xeon).", "r²SCAN+rVV10 single point on a slab in our DFT code, with a search for lower electronic states, 4 runs (132 to 137 atoms): 152 to 271 s each on 16 vCPUs (AMD EPYC, Intel Xeon).", "optB88-vdW single point on a slab in our DFT code, with a search for lower electronic states, 4 runs (132 to 137 atoms): 44 to 104 s each on 16 vCPUs (AMD EPYC, Intel Xeon).", "RPBE single point on a slab in our DFT code, with a search for lower electronic states, 4 runs (132 to 137 atoms): 28 to 61 s each on 16 vCPUs (AMD EPYC, Intel Xeon).", "rev-vdW-DF2 force constants of an adsorbate by finite differences in our DFT code (137 atoms): 473 s on 16 vCPUs (AMD EPYC).", "rev-vdW-DF2 relaxation with a molecule's height held in our DFT code, with the learned potential PET-MAD choosing the steps, 2 runs (137 atoms): 200 to 212 s each on 16 vCPUs (AMD EPYC, Intel Xeon)."]}